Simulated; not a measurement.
{"formula": "Nd2CuO4", "space_group": "I4/mmm", "property": "the electronic and static permittivities, Born charges and optical vibrations at Γ", "method": {"name": "the dielectric response, starting from the crystal as relaxed in r²SCAN+D3", "program": "our DFT code", "run_in": "PBEsol+U", "as_run": ["Perturbation theory here doesn't take r²SCAN+D3 with spin, so the crystal was relaxed again in PBEsol+U, with a U of 7 eV on Cu. Its cell is then 0.5% smaller, and its gap on the k-mesh is 0.31 eV."], "in_general": "Perturbation theory gives the electronic permittivity and Born charges, without dispersion corrections. Where it can't take the ground state's functional, the crystal is relaxed in another. Harmonic vibrations give the ions' part. Against measurements, r²SCAN's electronic permittivity was typically 5% off (HSE06's 2%), at worst 31% high or 66% low, and the top frequency 3%. Across 120 crystals, r²SCAN's static permittivity was typically 4% off below 20, and 21% above. Our DFT code gives the electrons' response and force constants. A repeat uses VASP. Our own scripts take slopes where VASP gives only forces or Berry phases, impose symmetry and sum rules, find the modes, and apply Gonze and Lee's formulas.", "caveats": ["In our tests on other crystals, without a U, PBEsol's electronic permittivity was typically 10% above measurement, and more at narrow gaps.", "Our PAW files hold the 4f electrons of Nd in the core, as those of a trivalent ion, so its 4f moments and levels are left out unless a method treats that shell by name."]}, "notes": ["Our DFT code calculated the response to a field and the vibrations at Γ by perturbation theory in PBEsol+U, for the relaxed crystal, in its magnetic order and averaged over that order's domains."], "structure": {"cell": {"a": 3.936, "c": 12.227}, "sites": [["Nd", "4e", 0, 0, 0.3512], ["Cu", "2a", 0, 0, 0], ["O", "4c", 0, 0.5, 0], ["O", "4d", 0, 0.5, 0.25]], "relaxed_in": "r²SCAN+D3", "starting_structure": "a measured one from the Crystallography Open Database"}, "values": {"electronic_permittivity": 6.92, "static_permittivity": 19.1, "refractive_index": 2.631, "birefringence": 0.704, "lowest_optical_vibration_at_Γ_in_cm⁻¹": 122, "highest_vibration_at_Γ_without_the_longitudinal_shift_in_cm⁻¹": 506, "highest_vibration_at_Γ_with_the_longitudinal_shift_in_cm⁻¹": 577}, "notes_on_the_results": {"notes": ["Perturbation theory here doesn't take r²SCAN+D3 with spin, so the crystal was relaxed again in PBEsol+U, with a U of 7 eV on Cu. Its cell is then 0.5% smaller, and its gap on the k-mesh is 0.31 eV. In our tests on other crystals, without a U, PBEsol's electronic permittivity was typically 10% above measurement, and more at narrow gaps.", "Electronic permittivity ε∞, with the ions held: 8.09 in the plane of a and b and 4.58 along c, with a mean of 6.92. Well below the gap and above the vibrations, the mean gives a refractive index of 2.631, and the birefringence is 0.704, with the lower index for a field along c.", "Born charges in e, as means over directions: Nd +3.99, Cu +2.06 (principal values +0.62, +2.79 and +2.79), O1 −2.39 (principal values −3.23, −2.03 and −1.92), O2 −2.63 (principal values −2.82, −2.82 and −2.23).", "Static permittivity, with the ions free and the cell held: 21.6 in the plane of a and b and 14.1 along c, with a mean of 19.1. Of the 12.2 that the ions add to the mean, 4.07 comes from the vibration at 268 cm⁻¹ (kinetic energy 81% O and 18% Cu), 2.71 from that at 258 cm⁻¹ (85% O) and 2.41 from that at 122 cm⁻¹ (52% Cu, 27% O and 22% Nd). The polar vibrations' mean frequency, weighted by what each adds and taken over inverse squares, is 203 cm⁻¹.", "Optical vibrations at Γ, without the longitudinal shift, in cm⁻¹: 122* (×2), 122 (×2), 129*, 227, 258*, 261, 268* (×2), 350, 364* (×2), 503*, 503* (×2), 506 (×2). Those marked * are infrared-active. The lowest one's kinetic energy is 52% Cu, 27% O and 22% Nd, and the highest one's 99% O. With the field that a long polar wave brings, the highest frequency in any direction is 577 cm⁻¹, and that vibration's kinetic energy is 85% O and 11% Cu."]}, "run_times": {"this_calculation": ["Our DFT code, PBEsol+U single point, 6 runs (14 atoms, spin-polarised): from 7 s (36 k-points, light settings) to 24 s (256 k-points) on 4 vCPUs (Intel Xeon), summing to 74 s.", "Our DFT code, PBEsol+U search for the lowest filling of the orbitals, 2 runs (14 atoms, 3×3×3 k-mesh, spin-polarised, light settings): 5 to 6 s each on 4 vCPUs (Intel Xeon).", "Our DFT code, PBEsol+U relaxation (14 atoms, 120 k-points, spin-polarised, 7 steps): 35 s on 16 vCPUs (Intel Xeon).", "Our DFT code, PBEsol+U single point with band energies, 3 runs (14 atoms, 200 k-points, spin-polarised): from 13 s (bands at 33 k-points) to 20 s (bands at 128 k-points) on 16 vCPUs (Intel Xeon), summing to 46 s.", "Our DFT code, PBEsol+U DFPT Γ-point phonons, permittivity and Born charges with their ground state (14 atoms, 200 k-points, 800-point k-mesh for the field's response in a reduced basis, spin-polarised): 9.2 min on 16 vCPUs (AMD EPYC).", "Together these used 2.9 vCPU-hours."]}}